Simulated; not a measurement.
{"formula": "Ba2SrCa3Te6", "space_group": "C2/m", "property": "effective masses", "method": {"name": "r²SCAN+rVV10 without spin–orbit coupling or phonons, as the bare bands' conductivity masses, averaged over each edge's carriers at 300 K", "program": "The DFT code and BoltzTraP2 26.3.1", "known_error": "In our tests against HSE06 with spin–orbit coupling, r²SCAN's mean masses were 8% off for the electrons of 12 semiconductors and 13% off for the holes of nine, which were mostly too light."}, "notes": ["A carrier's mass is the harmonic mean over directions.", "The distance to the next band is the least at one k-point, among the states within 0.1 eV of the edge.", "Spin–orbit coupling on its heavy atoms can change the masses markedly.", "Coordinates of k are in the reciprocal axes of the conventional cell.", "The remaining notes are on the crystal's structure and ground state.", "The gap in r²SCAN+rVV10 is typically 20 to 30% too narrow, by our tests.", "With spin–orbit coupling a gap in r²SCAN+rVV10 is usually too narrow, so it needn't be nearer the real one than the gap without."], "structure": {"cell": {"a": 20.435, "b": 4.68, "c": 9.386, "beta": 103.44}, "sites": [["Ba", "4i", 0.3341, 0, 0.6683], ["Sr", "2a", 0, 0, 0], ["Ca", "2c", 0, 0, 0.5], ["Ca", "4i", 0.3332, 0, 0.1655], ["Te", "4i", 0.1607, 0, 0.5979], ["Te", "4i", 0.1691, 0, 0.0669], ["Te", "4i", 0.4941, 0, 0.2545]], "relaxed_in": "r²SCAN+rVV10", "starting_structure": "a calculated one from the Alexandria database"}, "values": {"electron_mass_mₑ": 0.37, "electron_masses_by_direction_mₑ": {"at 3° from c": 0.35, "along b": 0.36, "at 3° from the normal to the bc plane": 0.43}, "electron_density_of_states_mass_mₑ": 0.8, "effective_density_of_conduction_states_at_300_K_per_cm3": 1.8e+19, "conduction_bottom_at": "zone-boundary point k = (1, 0, 0)", "distance_to_the_next_conduction_band_eV": 0.46, "hole_mass_mₑ": 0.61, "hole_masses_by_direction_mₑ": {"at 26° from [10−1]": 0.51, "along b": 0.68, "at 16° from [101]": 0.69}, "hole_density_of_states_mass_mₑ": 0.66, "effective_density_of_valence_states_at_300_K_per_cm3": 1.3e+19, "valence_top_at": "Γ", "distance_to_the_next_valence_band_eV": 0.0}, "ground_state": {"method": "r²SCAN+rVV10", "program": "dft", "energy_above_hull_meV_per_atom": 24, "magnetic_order": "none"}, "run_times": {"this_property": ["r²SCAN+rVV10 single point with band energies, 6 runs (12 atoms, 24 k-points): from 10 s (bands at 40 k-points) to 35 s (bands at 320 k-points) on 16 vCPUs (AMD EPYC), summing to 2.4 min.", "BoltzTraP2, band interpolation and Boltzmann transport (12 atoms, 6 bands, 778 irreducible k-points): 34 s on 4 vCPUs (AMD EPYC).", "Together these used 41 vCPU-minutes."]}}